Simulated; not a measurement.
{"formula": "SrCaCuO2Br2", "space_group": "I4mm", "property": "relaxed structure and formation energy", "method": {"name": "r²SCAN+rVV10", "program": "dft", "known_error": "On layered crystals in our tests, it missed measured formation enthalpies by 0.08 eV per atom and volumes by 1.9% on average. Its competing phases and elements may have used any of our builds. Put on one zero, their energies agreed within 0.13 meV per atom in nine of ten, but about one magnetic run in fifty ended in another state."}, "notes": ["A learned potential took the relaxation's first steps, and DFT finished it. No distortion of lower symmetry was looked for, except any that an order of spins or orbitals brings, so the crystal may be unstable against one.", "The hull is built from a list of measured and predicted phases of these elements, in the same method. Most of those were relaxed by a learned potential and then loosely by DFT, which in a few left the potential's cell as it was.", "In our tests the cohesive energies of 22 transition metals missed by 0.4 eV per atom on average, and a compound carries its elements' errors in proportion.", "A label such as Br1 counts that element's sites, in the structure's order.", "Our list of phases has no other structure of this formula, so none was compared.", "Its gap is called direct or indirect in the zone of the magnetic cell, which is twice as large as the crystal's primitive cell and folds its bands.", "Without a U, the gap in r²SCAN+rVV10 of a compound with moments on an open d shell can be several times too narrow.", "r²SCAN+rVV10 can choose the wrong magnetic order, or give one to a crystal that really has none."], "structure": {"cell": {"a": 3.904, "c": 17.301}, "sites": [["Sr", "2a", 0, 0, 0], ["Ca", "2a", 0, 0, 0.1856], ["Cu", "2a", 0, 0, 0.6001], ["O", "4b", 0, 0.5, 0.0995], ["Br", "2a", 0, 0, 0.418], ["Br", "2a", 0, 0, 0.7673]], "relaxed_in": "r²SCAN+rVV10", "before_relaxation": {"source": "a calculated one from the Open Quantum Materials Database", "space_group": "I4mm", "cell": {"a": 3.914, "c": 17.399}, "sites": [["Sr", "2a", 0, 0, 0], ["Ca", "2a", 0, 0, 0.186], ["Cu", "2a", 0, 0, 0.6012], ["O", "4b", 0, 0.5, 0.0997], ["Br", "2a", 0, 0, 0.4183], ["Br", "2a", 0, 0, 0.7672]]}}, "values": {"formation_energy_eV_per_atom": -2.214, "energy_above_hull_meV_per_atom": 7, "cohesive_energy_eV_per_atom": 4.64, "band_gap_eV": 0.64, "gap_is_direct": false, "least_direct_gap_eV": 1.16, "density_g_per_cm3": 4.82, "volume_Å3_per_atom": 18.84, "magnetic_order": "antiferromagnetic", "kind_of_order_is_decided_in_this_method": true, "net_moment_μB_per_formula_unit": 0.0, "dimensions_of_bonding": 2, "is_polar": true, "nearest_neighbours_Å": {"Cu–O": 1.95, "Ca–O": 2.46, "Sr–O": 2.6, "Cu–Br": 2.89, "Sr–Br": 3.1}, "neighbours": {"Sr": "4 O at 2.60 Å, 5 Br (4 at 3.10 and 1 at 4.03 Å), 1 Ca at 3.21 Å, 4 Cu at 3.26 Å and 4 Sr at 3.90 Å", "Ca": "4 O at 2.46 Å and 4 Br at 3.10 Å [CaO₄Br₄ square antiprism]", "Cu": "4 O at 1.95 Å, 2 Br at 2.89 and 3.15 Å and 4 Ca at 3.13 Å [CuO₄Br₂ octahedron, uneven bonds]", "O": "2 Cu at 1.95 Å (179° apart), 2 Ca at 2.46 Å and 2 Sr at 2.60 Å", "Br1": "4 Sr at 3.10 Å and 1 Cu at 3.15 Å", "Br2": "1 Cu at 2.89 Å, 4 Ca at 3.10 Å and 1 Sr at 4.03 Å"}, "shortest_distances_of_other_pairs_Å": {"Ca–Ca": 3.9, "Cu–Cu": 3.9}, "lowest_mixture_of_other_formulas": [{"formula": "Sr4OBr6", "space_group": "P6_3mc", "share_of_atoms": 0.393, "formation_energy_eV_per_atom": -2.597, "structure_is_from": "the Materials Project"}, {"formula": "Ca3Cu2O4Br2", "space_group": "I4/mmm", "share_of_atoms": 0.393, "formation_energy_eV_per_atom": -2.154, "structure_is_from": "the Materials Project"}, {"formula": "CaCu3O4", "space_group": "Pm-3n", "share_of_atoms": 0.171, "formation_energy_eV_per_atom": -1.45, "structure_is_from": "the Materials Project"}, {"formula": "Ca2CuO3", "space_group": "Immm", "share_of_atoms": 0.043, "formation_energy_eV_per_atom": -2.473, "structure_is_from": "the Materials Project"}], "energy_above_that_mixture_meV_per_atom": 7}, "notes_on_the_results": {"notes": ["Through its 4 O and 5 Br, Sr shares faces with 4 Sr, 1 Ca and 4 Cu, and corners with 4 Sr, 8 Ca and 1 Cu. Through its 4 O and 4 Br, Ca shares faces with 1 Sr, 4 Ca and 4 Cu, and corners with 8 Sr and 4 Ca. Through its 4 O and 2 Br, Cu shares faces with 4 Sr and 4 Ca, and corners with 1 Sr and 4 Cu (Cu–O–Cu 179°).", "The strongest bonds, judged by their lengths, form layers, and the shortest contact between those is Br–Br at 3.80 Å.", "The formation energy is relative to fcc Sr (ferromagnetic in r²SCAN+rVV10, unlike the real metal; the moments lower that metal by about 8 meV per Sr atom), fcc Ca, fcc Cu, O₂ molecules and solid Br₂."]}, "run_times": {"relaxation_and_ground_state": ["The learned potential PET-MAD, first guess at the structure, which DFT may not use (7 atoms): 11 s on 4 vCPUs (AMD EPYC).", "r²SCAN+rVV10 single point, 7 runs: from 12 s (7 atoms, 243 k-points, light settings) to 51 s (14 atoms, 100 k-points, spin-polarised, light settings) on 4 vCPUs (Intel Xeon), summing to 2.8 min.", "r²SCAN+rVV10 single point, 2 runs (14 atoms, 100 k-points, spin-polarised, light settings): 9 to 16 s each on 16 vCPUs (Intel Xeon).", "r²SCAN+rVV10 relaxation, 10 runs (spin-polarised): from 10 s to 44 s (both of those: 7 atoms, 400 k-points, 7 steps) on 16 vCPUs, summing to 4.2 min.", "r²SCAN+rVV10 single point with band energies, 2 runs (14 atoms, 200 k-points, spin-polarised): 58 s (bands at 40 k-points) and 81 s (bands at 100 k-points) on 16 vCPUs (Intel Xeon).", "Together these used 2.0 vCPU-hours."]}}